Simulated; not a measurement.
{"formula": "RbZn4P3", "space_group": "P4/mmm", "property": "lattice thermal conductivity", "of": {"temperature_K": 300}, "method": {"name": "the phonons' Boltzmann equation with three-phonon, four-phonon and isotope scattering, and wave-like tunnelling between branches, on forces from r²SCAN", "program": "The DFT code, phono3py 4.13 and FourPhonon 1.3, with our own scripts for the force constants", "known_error": "In our test of r²SCAN near 300 K on 7 crystals with such strongly damped phonons, it was typically a factor of 1.4 from the measured value, and mostly too low."}, "notes": ["The conductivity is a mean over directions, for the perfect lattice as it is at 0 K, whether or not that survives to this temperature.", "The force constants were fitted to the forces in 90 randomly displaced supercells, with Born charges found by perturbation theory with r²SCAN.", "The strongest bonds set the cubic forces' share, which says little of a loosely held atom.", "The carriers' medians are weighted by the heat that each mode carries, and that of the free path needn't be the product of the other two. These medians follow whichever modes still carry the heat, so more scattering can raise them.", "The carriers' speed along a direction is only its part that way, and the figures that name no direction are of the mean.", "Branches are counted from the lowest at each wavevector.", "The phonons' mesh has 1,125 wavevectors, and a listed mode's share of the heat is that of all its equivalent wavevectors together. The modes nearest Γ also stand for the longer waves that the mesh misses, so their shares, and those of the lowest frequencies, depend on the mesh. The four-phonon rates are sampled at random, so the lifetime and share of a mode that is scattered mostly that way can be far off.", "Tunnelling between branches is in the conductivity, and is left out of the shares of the heat and of the medians.", "An element's sites are numbered in the order in which the structure lists them.", "Wavevectors q are in the reciprocal axes of the conventional cell."], "caution": "Some of these results are doubtful; see the notes after them.", "values": {"conductivity_W_per_m_K": 2.0, "conductivity_by_axis_W_per_m_K": {"a": 2.6, "b": 2.6, "c": 0.92}, "isotopically_pure_conductivity_W_per_m_K": 2.1, "conductivity_in_100_nm_grains_W_per_m_K": 1.6, "conductivity_by_axis_within_one_100_nm_grain_W_per_m_K": {"a": 2.1, "b": 2.1, "c": 0.65}, "frequency_below_which_heat_is_carried_in_100_nm_grains_cm-1": {"50%": 58, "90%": 156}, "percent_of_heat_by_the_lowest_three_branches_in_100_nm_grains": 50, "lattice_thermal_diffusivity_mm2_per_s": 1.1, "isochoric_heat_capacity_MJ_per_m3_K": 1.88, "heat_carriers": {"median_free_path_nm": 16, "median_speed_km_per_s": 2.1, "median_lifetime_ps": 6.8, "percent_of_heat_capacity_that_carries_half_the_heat": 1.5}, "heat_carriers_along_the_best_direction": {"median_speed_km_per_s": 1.6, "median_lifetime_ps": 6.0, "percent_of_heat_capacity_that_carries_half_the_heat": 1.3}, "heat_carriers_along_the_worst_direction": {"median_speed_km_per_s": 1.5, "median_lifetime_ps": 14, "percent_of_heat_capacity_that_carries_half_the_heat": 0.17}, "frequency_below_which_heat_is_carried_cm-1": {"50%": 49, "90%": 142}, "percent_of_heat_by_frequency_cm-1": {"0 to 25": 14, "25 to 50": 37, "50 to 75": 20, "75 to 100": 11, "100 to 125": 5, "125 to 150": 5, "150 to 175": 2, "175 to 200": 1, "200 to 225": 1, "over 225": 4}, "percent_of_heat_by_branch": {"1": 15, "2": 22, "3": 22, "4": 6, "5": 5, "6": 3, "7 to 24": 28}, "modes_that_carry_the_most_heat": [{"branch": 3, "at": "q = (1/15, 0, 0)", "equivalent_wavevectors": 4, "frequency_cm-1": 27, "speed_km_per_s": 4.8, "lifetime_ps": 40, "percent_of_heat": 7.3}, {"branch": 2, "at": "q = (1/15, 0, 1/5)", "equivalent_wavevectors": 8, "frequency_cm-1": 22, "speed_km_per_s": 2.4, "lifetime_ps": 46, "percent_of_heat": 4.1}, {"branch": 3, "at": "q = (1/15, 0, 1/5)", "equivalent_wavevectors": 8, "frequency_cm-1": 33, "speed_km_per_s": 3.8, "lifetime_ps": 14, "percent_of_heat": 3.3}, {"branch": 2, "at": "q = (1/15, 0, 0)", "equivalent_wavevectors": 4, "frequency_cm-1": 13, "speed_km_per_s": 2.3, "lifetime_ps": 57, "percent_of_heat": 2.4}, {"branch": 3, "at": "q = (1/15, 1/15, 1/5)", "equivalent_wavevectors": 8, "frequency_cm-1": 40, "speed_km_per_s": 3.7, "lifetime_ps": 12, "percent_of_heat": 2.3}, {"branch": 3, "at": "q = (1/15, 1/15, 0)", "equivalent_wavevectors": 4, "frequency_cm-1": 35, "speed_km_per_s": 4.2, "lifetime_ps": 18, "percent_of_heat": 2.2}, {"branch": 3, "at": "q = (0, 0, 1/5)", "equivalent_wavevectors": 2, "frequency_cm-1": 25, "speed_km_per_s": 3.6, "lifetime_ps": 28, "percent_of_heat": 1.9}, {"branch": 2, "at": "q = (2/15, 1/15, 1/5)", "equivalent_wavevectors": 16, "frequency_cm-1": 35, "speed_km_per_s": 2.5, "lifetime_ps": 12, "percent_of_heat": 1.7}], "heat_capacity_weighted_anharmonic_linewidth_percent_of_frequency": 5.0, "cubic_forces_at_classical_thermal_displacements_percent_of_harmonic": 25, "four_phonon_percent_of_heat_carrying_phonons_scattering": 17, "tunnelling_percent_of_conductivity": 8}, "structure": {"cell": {"a": 4.033, "c": 10.14}, "sites": [["Rb", "1a", 0, 0, 0], ["Zn", "4i", 0, 0.5, 0.3444], ["P", "1b", 0, 0, 0.5], ["P", "2h", 0.5, 0.5, 0.2175]], "relaxed_in": "r²SCAN", "starting_structure": "a measured one from the Crystallography Open Database"}, "ground_state": {"method": "r²SCAN", "program": "dft", "energy_above_hull_meV_per_atom": 0, "magnetic_order": "none"}, "notes_on_the_results": {"notes": ["The conductivity would be 22% higher without four-phonon scattering, and 1% lower in the relaxation-time approximation.", "Our own correction for the longest sound waves, which phono3py's mesh samples poorly, gives 10% of the conductivity.", "The grains' walls are taken to scatter every phonon. The conductivity in grains includes 0.16 W/(m K) of tunnelling, which was calculated again with the walls' scattering added to the modes' widths. The values by axis within one grain include tunnelling.", "Tunnelling isn't calculated again for the mean values without four-phonon scattering and with one isotope of each element, but is held at 0.16 W/(m K).", "By the fitted force constants, the lowest optical mode at Γ is 56 cm⁻¹, moving the atoms mostly perpendicular to c, with 76% of its kinetic energy on Rb and 20% on Zn; and the lowest mode of the waves that double the cell, at Z, is 24 cm⁻¹, moving the atoms mostly perpendicular to c, with 76% of its kinetic energy on Zn and 24% on P (13% on P2 and 11% on P1). Under 40 cm⁻¹ the fit can be off by tens of cm⁻¹, and can hide a weak instability. A mode can be low because its atoms are heavy, so these shares needn't show which atom is held most loosely.", "At 300 K its phonons are strongly damped. Heat then also shifts their frequencies, which is left out, and can change the value by a third or more.", "A separate calculation of its harmonic spectrum, by frozen waves, found no imaginary mode at its own wavevectors.", "The remaining notes are on the crystal's structure and ground state.", "Learned potentials relaxed some other structures of this formula and put them higher, and DFT didn't calculate them, so one may still be lower.", "In r²SCAN, a gap as narrow as this crystal's is often half the real one, or less."]}, "run_times": {"this_property": ["Drawing of randomly displaced supercells: 1 s on 4 vCPUs (AMD EPYC).", "r²SCAN single point, 94 runs: from 9 s (24 atoms, 36 k-points) to 32 s (40 atoms, 4×4×4 k-mesh) on 16 vCPUs (AMD EPYC), summing to 26 min.", "r²SCAN DFPT permittivity and Born charges with their ground state (8 atoms, 256 k-points, further k-points of its own for the field's response): 38 s on 16 vCPUs (AMD EPYC).", "phono3py and FourPhonon, phonon Boltzmann transport with three-phonon scattering and randomly sampled four-phonon processes, after a fit of force constants to given forces (8 atoms, 1,125 three-phonon q-points): 3.4 min on 16 vCPUs (AMD EPYC).", "Together these used 8.0 vCPU-hours."]}}